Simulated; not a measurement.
{"formula": "Ge(SeO3)2", "space_group": "P2_1/c", "property": "point defect", "of": {"defect": "Al on Ge's site"}, "method": {"name": "HSE06 supercell at one k-point, with the atoms held where r²SCAN left them after a search in PBEsol, and corrected for its size", "program": "VASP 6.6.1, with our DFT code for the band gap and the permittivities, and pydefect 0.10.1 for the correction", "known_error": "Only two deep acceptors' levels were checked, which were 0.06 and 0.13 eV deeper than measured; it binds localised holes less deeply than our study in r²SCAN, by up to 2 eV in the widest gaps."}, "notes": ["Charges from +3 to −1 were calculated, in a supercell of 72 atoms whose images lie 10.1 Å apart. There, at one mean-value k-point, away from Γ, VASP relaxed 17 defect structures with PBEsol, and then, with r²SCAN, the best at each charge that the defect held. A relaxation stops, often at its first step in the second functional, once it is predicted to gain under 4 meV more in the first or 8 meV in the second, and that gain is counted. One that runs out of steps may have up to 50 meV left. The size correction (after Kumagai and Oba) uses a static permittivity of 6.4 to 8.9 by axis.", "Only the nearest neighbours are listed, so longer bonds may be left out.", "The remaining notes are on the crystal's structure and ground state.", "The gap in r²SCAN is typically 20 to 30% too narrow, by our tests."], "caution": "Some of these results are doubtful; see the notes after them.", "structure": {"cell": {"a": 5.067, "b": 6.879, "c": 8.83, "beta": 124.1}, "sites": [["Ge", "2a", 0, 0, 0], ["Se", "4e", 0.3106, 0.1727, 0.7964], ["O", "4e", 0.1951, 0.0891, 0.242], ["O", "4e", 0.2882, 0.7128, 0.5872], ["O", "4e", 0.2839, 0.1604, 0.9828]], "relaxed_in": "r²SCAN", "starting_structure": "a calculated one from the Materials Project"}, "values": {"host_band_gap_eV": 5.83, "stable_charges": null, "transition_levels": [{"charges": "+2/0", "above_valence_band_eV": null, "below_conduction_band_eV": null}, {"charges": "0/-1", "above_valence_band_eV": 0.78, "below_conduction_band_eV": 5.05}]}, "ground_state": {"method": "r²SCAN", "program": "our DFT code", "energy_above_hull_meV_per_atom": 0, "magnetic_order": "none"}, "notes_on_the_results": {"notes": ["VASP then ran HSE06 on four of the defect's structures and on the perfect cell, with the atoms held. Those are the states that were stable in r²SCAN or might become so, and the hybrid hasn't tested any other charge. The valence-band top is the perfect cell's highest level, moved by r²SCAN's step from its k-point to the true top, and the gap of 5.8 eV is HSE06's by our DFT code.", "As the Fermi level rises through the gap, the defect's charge seems to go from +2 to 0, then −1. (+2/0) isn't settled: at a charge of +1, a further electron may well be held like the one before it, but this method can't show by how much. Whatever that state's energy, the charges +2 and 0 cross 0.62 eV above the valence-band top and 5.21 eV below the conduction-band bottom. The charge of 0 may not be stable at all, since the state at a charge of +1 may lie lower. (0/−1) lies 0.78 eV above the valence-band top and 5.05 eV below the conduction-band bottom.", "Counting from the valence-band top, the study from r²SCAN's energies, in the same gap, has (+2/0) unsettled at 0.24 eV; (0/−1) at 1.46 eV. That study's energy at a charge of 0 isn't plain r²SCAN's, whose self-interaction tends to spread a carrier. The trapped hole's energy is taken from its orbital, as calculated in the same structure without that carrier.", "At a charge of −1, it has 6 O at 1.87 to 1.90 Å, where Ge had 6 O at 1.89 Å. At a charge of 0, with one unpaired electron and 67% of the atoms' spin on one O, it has 6 O at 1.84 to 2.00 Å, where Ge had 6 O at 1.89 Å. At a charge of +2, with one unpaired electron and 94% of the atoms' spin on two O, it has 6 O at 1.80 to 2.03 Å, where Ge had 6 O at 1.89 Å, and lies 0.3 Å off the site, and 2 Se atoms have moved 0.7 to 0.9 Å away from the defect's site, and two O have formed a bond of 1.36 Å.", "At a charge of +2, HSE06 leaves a force of 1.9 eV/Å, net of any in the perfect cell, on an atom, so that state might gain up to some tenths of an eV by relaxing. With self-interaction taken out, the study in r²SCAN traps a hole 1.46 eV from the valence-band top, at a charge of 0. Methods can differ by half an eV or more on such a carrier, even on one structure.", "HSE06 often makes so wide a gap too narrow, by a few tenths of an eV or, in the widest, by over 2 eV, so levels may lie further from one edge or both than is given, and one just inside the true gap may be missed."]}, "run_times": {"this_property": ["Our DFT code, r²SCAN single point (18 atoms, 40 k-points): 8 s on 4 vCPUs (AMD EPYC).", "Our DFT code, HSE06 single point with band energies (18 atoms, 24 k-points, bands at 5 k-points): 74 s on 16 vCPUs (AMD EPYC).", "Our DFT code, r²SCAN single point with band energies (18 atoms, 72 k-points, bands at 4 k-points): 12 s on 4 vCPUs (AMD EPYC).", "Our DFT code, r²SCAN DFPT Γ-point phonons, permittivity and Born charges with their ground state (18 atoms, 40 k-points, further k-points of its own for the field's response): 30 s on 16 vCPUs (AMD EPYC).", "pydefect, finite-size charge corrections, 29 runs: 2 to 4 s each on 4 vCPUs, summing to 85 s.", "Its runs, timed or not, include those on the perfect crystal, and the semilocal search for the defect's structures."]}}